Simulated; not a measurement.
{"formula": "FeHf(SO4)3", "space_group": "Cc", "property": "altermagnetism and spin splitting", "method": {"name": "r²SCAN+U (U = 2.5 eV on Fe)", "program": "dft", "known_error": "Its classing of a given order agreed with a second analysis for all 137 antiferromagnets in our tests, and r²SCAN overstated the largest splitting by 40% in the one metal that we set against photoemission (Yang et al., arXiv:2405.12575)."}, "notes": ["The remaining notes are on the crystal's structure and ground state.", "In our tests on oxides, the gap in r²SCAN with a U missed measured ones by 0.5 eV on average, and was about as often too wide as too narrow.", "r²SCAN+U can choose the wrong magnetic order, or give one to a crystal that really has none.", "With a U, an order of the d orbitals can distort a crystal far more than it really does."], "values": {"is_altermagnet": true, "largest_spin_moment_within_a_sphere_μB": 3.51, "wave_type": "d", "mean_splitting_in_the_top_1_eV_of_filled_states_eV": 0.003, "mean_splitting_in_the_bottom_1_eV_of_empty_states_eV": 0.015, "largest_splitting_in_those_filled_states_eV": 0.009, "is_clearly_below_other_sorts_of_order": true, "best_other_order_less_best_altermagnet_meV_per_magnetic_atom": 1.3}, "structure": {"cell": {"a": 15.127, "b": 8.747, "c": 9.151, "beta": 124.34}, "sites": [["Fe", "4a", 0, 0.2479, 0], ["Hf", "4a", 0.2153, 0.2493, 0.6226], ["S", "4a", 0.1051, 0.034, 0.805], ["S", "4a", 0.2533, 0.3986, 0.3161], ["S", "4a", 0.461, 0.0982, 0.7974], ["O", "4a", 0.024, 0.0568, 0.1564], ["O", "4a", 0.0599, 0.142, 0.8639], ["O", "4a", 0.06, 0.3222, 0.4435], ["O", "4a", 0.1573, 0.3235, 0.1753], ["O", "4a", 0.1704, 0.1181, 0.7542], ["O", "4a", 0.1842, 0.0687, 0.4541], ["O", "4a", 0.2429, 0.4317, 0.7846], ["O", "4a", 0.2646, 0.3777, 0.4887], ["O", "4a", 0.3479, 0.3454, 0.3284], ["O", "4a", 0.3705, 0.1743, 0.7933], ["O", "4a", 0.4467, 0.1211, 0.6286], ["O", "4a", 0.4652, 0.0621, 0.3382]], "relaxed_in": "r²SCAN+U (U = 2.5 eV on Fe)", "starting_structure": "a guess, made by putting other elements into another crystal's structure, and relaxing or resizing it with learned potentials"}, "ground_state": {"method": "r²SCAN+U", "program": "dft", "energy_above_hull_meV_per_atom": 0, "magnetic_order": "antiferromagnetic"}, "notes_on_the_results": {"notes": ["In the calculated order, spins are opposed in all of the Fe–Fe pairs at 6.25 Å and in all at 6.30 Å. The real crystal's pattern can be another.", "It is an altermagnet, of d-wave type. No translation or inversion takes one spin's atoms to the other's, but a glide reflection does. So the two spins' bands are split, with a sign that changes across two surfaces through Γ. Of the orders that were searched, the best that isn't an altermagnet lies 1.3 meV per Fe higher. That compares the best order of each sort on the structure and k-points of the search's rougher runs, and so leaves out what each gains by relaxing. An order that alternates from cell to cell is no altermagnet. For each of the 5 distinct ways to double the cell, the one that is most like this order was also run, with no atom moved from this order's own relaxed structure. The lowest of those, which alternates across the (100) planes, lies 1.3 meV per Fe higher. The energy that is given for the best other order counts the lowest of the doubled cells too.", "The splittings leave out spin–orbit coupling, and are between each band and the same band of the other spin at its k-point. A mean splitting is over a mesh of 251 k-points that is skewed to keep off the planes where symmetry allows no splitting. The largest splitting found in the top 1 eV of the filled states is 0.009 eV, between −0.01 and 0.00 eV from the valence top, at the zone-boundary point k = (0.5, 0.5, −0.5). Bands are paired in order of energy, which understates a splitting where they cross. Here k is in the reciprocal axes of the conventional cell.", "Its class and wave type belong to the distorted crystal, and can be others in space group R3c, with which the relaxation began.", "The remaining notes are on the crystal's structure and ground state.", "The crystal's relaxation began in space group R3c with 34 atoms in the primitive cell, and didn't keep that symmetry."]}, "run_times": {"this_property": ["r²SCAN+U single point with band energies (34 atoms, 72 k-points, bands at 125 k-points, spin-polarised): 3.0 min on 16 vCPUs (AMD EPYC).", "r²SCAN+U single point, 6 runs (spin-polarised): from 56 s (34 atoms, 48 k-points) to 3.2 min (68 atoms, 24 k-points) on 16 vCPUs (AMD EPYC), summing to 13 min.", "Together these used 4.2 vCPU-hours."]}}